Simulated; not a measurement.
{"formula": "NaNd2IrO6", "space_group": "P2_1/c", "property": "relaxed structure and formation energy", "method": {"name": "r²SCAN", "program": "our DFT code", "known_error": "On compounds of trivalent lanthanides with 4f in the core in our tests, it missed measured volumes by 1.5% and five formation enthalpies by 0.1 eV per atom on average. Its competing phases and elements may have used any of our builds. Put on one zero, their energies agreed within 0.13 meV per atom in nine of ten, but about one magnetic run in fifty ended in another state."}, "notes": ["A learned potential took the relaxation's first steps, and DFT finished it. No distortion of lower symmetry was looked for, except any that an order of spins or orbitals brings, so the crystal may be unstable against one.", "The hull is built from a list of measured and predicted phases of these elements, in the same method. Most of those were relaxed by a learned potential and then loosely by DFT, which in a few left the potential's cell as it was.", "A label such as O1 counts that element's sites, in the structure's order.", "The formation energy is relative to bcc Na, double hcp Nd, fcc Ir and O₂ molecules.", "Our list of phases has no other structure of this formula, so none was compared.", "Nd is calculated as trivalent, with its 4f electrons held in the core, so their moment and levels are left out. Its PAW file is pslibrary's, regenerated with an added f projector that was set by agreement with VASP.", "Holding 4f in the core leaves false steps in formation energy from one lanthanide to the next. In our tests against measurement, and relative to La₂O₃, the sesquioxides in plain r²SCAN are bound too weakly by 0.4 eV for each Pr, 0.25 for Nd and 0.1 for Sm, and too strongly by up to 0.1 for Tb to Er and 0.2 for Tm. Gd's and Lu's, with 4f in the valence, are 0.15 and 0.2 too weak on that scale. The steps are smaller in alloys. The energy above the hull mostly cancels these steps. A frozen 4f shell overstates the lanthanides' contraction. In our r²SCAN tests against measured cells, insulators' volumes were typically 2% too large with Pr or Nd and 1 to 2% too small with Dy to Tm, against 0.5% too large with Y, La or Lu.", "Its gap is called direct or indirect in the zone of the magnetic cell, which is twice as large as the crystal's primitive cell and folds its bands.", "The calculation leaves out spin–orbit coupling, which is strong on Ir, and can change or remove the moments, and with them the order and any gap.", "r²SCAN can choose the wrong magnetic order, or give one to a crystal that really has none."], "caution": "Some of these results are doubtful; see the notes after them.", "values": {"formation_energy_eV_per_atom": -2.46, "energy_above_hull_meV_per_atom": 0, "band_gap_eV": 0.35, "gap_is_direct": true, "least_direct_gap_eV": 0.35, "density_g_per_cm3": 7.69, "volume_Å3_per_atom": 12.94, "magnetic_order_without_4f_moments": "antiferromagnetic", "kind_of_order_is_decided_in_this_method": true, "net_moment_without_4f_moments_μB_per_formula_unit": 0.0, "dimensions_of_bonding": 3, "is_polar": false, "nearest_neighbours_Å": {"Ir–O": 1.93, "Na–O": 2.23, "Nd–O": 2.33}, "neighbours": {"Na": "6 O (2 at 2.23, 2 at 2.25 and 2 at 2.33 Å) [NaO₆ octahedron, angles 85 to 95°]", "Nd": "8 O at 2.33 to 2.89 Å [1 more O at 3.35 Å]", "Ir": "6 O (2 at 1.93 and 4 at 1.99 Å) [IrO₆ octahedron]", "O1": "1 Ir at 1.99 Å, 1 Na at 2.25 Å and 3 Nd (1 at 2.37, 1 at 2.64 and 1 at 2.70 Å)", "O2": "1 Ir at 1.93 Å, 1 Na at 2.33 Å and 3 Nd (1 at 2.44, 1 at 2.62 and 1 at 2.89 Å)", "O3": "1 Ir at 1.99 Å, 1 Na at 2.23 Å and 2 Nd at 2.33 and 2.38 Å"}, "shortest_distances_of_other_pairs_Å": {"Na–Nd": 3.18, "Nd–Ir": 3.25, "Nd–Nd": 3.89, "Na–Ir": 3.99}, "lowest_mixture_of_other_formulas": [{"formula": "Nd3IrO7", "space_group": "P2_1/c", "share_of_atoms": 0.733, "formation_energy_eV_per_atom": -2.813, "structure_is_from": "the Materials Project"}, {"formula": "Na3IrO4", "space_group": "C2/m", "share_of_atoms": 0.267, "formation_energy_eV_per_atom": -1.464, "structure_is_from": "our own calculations"}], "energy_above_that_mixture_meV_per_atom": -7}, "measured": ["Measured at an unlisted temperature: a = 5.506 Å, b = 5.923 Å, c = 9.565 Å and β = 124.19° (Davis et al., Solid State Sciences 6, 413, 2004; COD 1536284). The relaxed volume is 0.3% larger. In the measured cell, the relaxed fractional coordinates put every atom within 0.06 Å of its measured place.", "Measured: volume 12.90 Å³/atom (diffraction)."], "structure": {"cell": {"a": 5.498, "b": 5.908, "c": 9.518, "beta": 123.13}, "sites": [["Na", "2a", 0, 0, 0], ["Nd", "4e", 0.2245, 0.0736, 0.7441], ["Ir", "2d", 0.5, 0, 0.5], ["O", "4e", 0.1493, 0.1753, 0.4468], ["O", "4e", 0.279, 0.722, 0.438], ["O", "4e", 0.3776, 0.0452, 0.2629]], "relaxed_in": "r²SCAN", "before_relaxation": {"source": "a measured one from the Crystallography Open Database", "space_group": "P2_1/c", "cell": {"a": 5.506, "b": 5.923, "c": 9.565, "beta": 124.19}, "sites": [["Na", "2a", 0, 0, 0], ["Nd", "4e", 0.2271, 0.0715, 0.7471], ["Ir", "2d", 0.5, 0, 0.5], ["O", "4e", 0.1536, 0.1732, 0.4481], ["O", "4e", 0.2698, 0.7177, 0.4326], ["O", "4e", 0.3868, 0.05, 0.2683]]}}, "notes_on_the_results": {"notes": ["Through its 6 O, Na shares faces with 2 Nd, edges with 4 Nd, and corners with 2 Nd and 6 Ir. Through its 8 O, Nd shares faces with 1 Na and 1 Ir, edges with 2 Na, 4 Nd and 2 Ir, and corners with 1 Na, 6 Nd and 1 Ir. Through its 6 O, Ir shares faces with 2 Nd, edges with 4 Nd, and corners with 6 Na and 2 Nd.", "The relaxed crystal is itself among the listed phases, one from the Materials Project, and the Materials Project or the COD lists a sample in its space group.", "A further run with spin–orbit coupling gave no result, since in it the electrons did not reach self-consistency.", "Without a U, the gap in r²SCAN of a compound with moments on an open d shell can be several times too narrow.", "By the formula's charges, its Ir has four 5d electrons, and in an octahedron spin–orbit coupling usually leaves such an ion with no moment (J = 0). So the real crystal may well have no moments on Ir, and no order of them. In our tests K₂OsBr₆ and Ba₂YIrO₆ kept their moments even with the coupling, though both are really non-magnetic (Warzanowski et al., doi:10.1103/PhysRevB.108.125120, 2023; and Hammerath et al., arXiv:1707.06027, 2017)."]}, "run_times": {"relaxation_and_ground_state": ["The learned potential PET-OMat, first guess at the structure, which DFT may not use (20 atoms): 7 s on 4 vCPUs (Intel Xeon).", "Our DFT code, r²SCAN single point, 2 runs (20 atoms): 22 s (72 k-points, light settings) and 23 s (36 k-points, spin-polarised) on 4 vCPUs (AMD EPYC).", "Our DFT code, r²SCAN single point, 15 runs (spin-polarised): from 7 s (20 atoms, 72 k-points, light settings) to 1.7 min (40 atoms, 96 k-points) on 16 vCPUs (AMD EPYC), summing to 6.7 min.", "Our DFT code, r²SCAN relaxation, 3 runs (spin-polarised): from 46 s (20 atoms, 160 k-points, 9 steps) to 3.4 min (40 atoms, 96 k-points, 5 steps) on 16 vCPUs (AMD EPYC), summing to 5.0 min.", "Our DFT code, r²SCAN single point with band energies, 3 runs (40 atoms, 96 k-points, spin-polarised): from 1.9 min (bands at 16 k-points) to 3.4 min (bands at 108 k-points) on 16 vCPUs (AMD EPYC), summing to 7.1 min."]}}